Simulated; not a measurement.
{"material": "amorphous Sn₅₃Zn₄₇ oxide", "family": "amorphous oxide semiconductors", "design": {"base": "Zn", "second": "Sn", "second_percent": 53, "third": null, "third_percent": 0, "fourth": null, "fourth_percent": 0}, "nominal_atomic_percent": {"O": 60.47, "Sn": 20.95, "Zn": 18.58}, "method": "The learned potential PET-MAD-S 1.6 cooled 6 melts of about 100 atoms (starting temperature 3100 to 3800 K) at 68 to 230 K/ps, with its pressure corrected to DFT's, to 45% of their starting temperature, and then to 300 K in a few ps. r²SCAN+rVV10 then relaxed each glass's atoms and volume at 0 K. Springs kept the hot anions from pairing. So fast a quench leaves more disorder than a real glass has, and the composition may really crystallise or unmix. VASP then calculated the cells in r²SCAN+rVV10 at one k-point, without spin. A cell counts as relaxed if no force is over 0.15 eV/Å. A learned potential proposes how the ions follow a strain or a field, and directions in which it slides are pinned. That can leave one cell's modulus a fifth too high. The moduli are Voigt's averages, an upper bound. Neighbours are counted within 1.32 times the cation's usual distance to its three nearest anions, and their means are over the cations. The mean bond length averages each kind of bond's median. The formation energy is from the elements' crystals and molecules, whose runs had their own cutoff and k-meshes, with no correction. The electrons' responses are plain r²SCAN's. ε∞ is from our DFT code, by perturbation theory on a 3×3×3 mesh, with the cells as VASP had relaxed them. The ions' part of κ is VASP's, with Born charges from a finite field at one k-point. The spectrum is VASP's, of independent electrons on a 3×3×3 mesh, with the empty bands raised by HSE06's shift. Tauc's line is fitted where α is 30,000 to 200,000 per cm, and no gap is given where it ends well below the cells' lowest transitions. The index is at 633 nm, from our DFT code's ε∞, with that spectrum's dispersion.", "check_against_measurements": {"summary": "Against measurements on dense films and bulk glasses of oxides and oxynitrides, this method's mean error, and its root-mean-square error in a change, were: density 1% low and 5% (45 cases); Young's modulus 18% low and 21% (29 cases); index 1% high and 3% (34 cases); dielectric constant κ 3% low and 37% (76 cases); Tauc gap 13% low and 23% (31 cases, and 1 with no value). Over amorphous materials of all sorts, they were 1% high and 2% for 50 bond lengths, and 1% high and 13% for 53 coordination numbers. No formation energy or thermal conductivity was compared. Those cases had ε∞ from VASP's finite field at one k-point, so the index and κ with our DFT code's ε∞ haven't been compared with measurements.", "properties": {"density": {"bar": "met", "least_change_taken_as_resolved": "12%"}, "Young's modulus": {"bar": "missed, with an error in a change of 21% (23% among films), against a bar of 11% and 64% for predicting no change", "least_change_taken_as_resolved": "26%"}, "refractive index": {"bar": "missed, with an error in a change of 4.1% among films, against a bar of 3.5% and 19% for predicting no change", "least_change_taken_as_resolved": "7%"}, "dielectric constant κ": {"bar": "missed, with an error in a change of 37% (45% among films), against a bar of 15% and 90% for predicting no change", "least_change_taken_as_resolved": "57%"}, "mean bond length": {"bar": "missed, with an error in a change of 2.7% among films, against a bar of 2% and 22% for predicting no change", "least_change_taken_as_resolved": "4%"}, "mean coordination number": {"bar": "missed, with an error in a change of 13% (15% among films), against a bar of 10% and 69% for predicting no change", "least_change_taken_as_resolved": "17%"}}}, "density_g_per_cm3": {"mean": 6.201, "standard_error": 0.03, "cells": 6}, "youngs_modulus_gpa": {"mean": 109.543, "standard_error": 0.883, "cells": 6}, "refractive_index": {"mean": 2.122, "standard_error": 0.007, "cells": 4}, "static_dielectric_constant": {"mean": 15.064, "standard_error": 0.161, "cells": 4}, "mean_coordination": {"mean": 5.16, "standard_error": 0.036, "cells": 6}, "mean_bond_length_angstrom": {"mean": 2.037, "standard_error": 0.003, "cells": 6}, "formation_energy_ev_per_atom": {"mean": -1.686, "standard_error": 0.006, "cells": 6}, "reuss_lower_bound_on_youngs_modulus_gpa": 101.965, "neighbours": {"O": {"Sn": {"number": 1.989, "median_distance_angstrom": 2.057}, "Zn": {"number": 1.385, "median_distance_angstrom": 2.008}}, "Sn": {"O": {"number": 5.746, "median_distance_angstrom": 2.057}}, "Zn": {"O": {"number": 4.5, "median_distance_angstrom": 2.008}}}, "notes_on_the_results": {"remarks": ["1 of the 6 melts showed Bragg peaks at first, and ended amorphous only when cooled again, faster.", "HSE06's highest filled and lowest empty levels at Γ, which may be a defect's, lie 2.17, 2.22, 2.41, 2.26 eV apart in the cells. It puts the six levels on each side of the gap 1.20 eV further apart, on average, than r²SCAN does.", "No Tauc gap is given, since the fitted line ends below the cells' lowest transitions.", "The cells' own indices are 2.117, 2.143, 2.110, 2.119, and those cells' mean density is 6.233 g/cm³."]}, "run_times": ["melt and quench on the learned potential PET-MAD-S 1.6, 6 runs (99 to 101 atoms): 5,002 to 11,891 s each on 4 vCPUs (AMD EPYC, Intel Xeon).", "r²SCAN response to a field in our DFT code, 4 runs (99 to 101 atoms): 26 to 30 s each on one H100."]}